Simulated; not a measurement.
{"formula": "Sr2Ru3B5", "space_group": "C2", "property": "orbital make-up of the electronic states", "method": {"name": "r²SCAN, with Löwdin's projections of the states", "program": "our DFT code", "known_error": "In our tests on 61 crystals, our DFT code and VASP agreed within 0.05 eV on a centre and 1 point on a share nine times in ten, but another choice of orbitals often changes a share by 10 to 60% of itself, and typically moves a centre by 0.1 eV, or by 0.3 for an early metal's d and 0.7 for a metal's p."}, "notes": ["Our DFT code projects the states on free atoms' orbitals, made orthogonal by Löwdin's method, and our own script averages over energy, so counts and shares are approximate.", "A shell's centre is the mean energy of the middle 80% of its filled states, over all its element's atoms, and its marks are the means around their 10% and 90% points. Its count includes its share of the bonds, so a formally empty shell has one too.", "Energies are from the Fermi level, and states are counted down to −12 eV, or −17 for B 2p. A shell may have gaps between its marks, so its centre is a mean and needn't be a level. Weight in a distant band can pull a mark far out, and the centre too.", "Densities of states are of both spins, and are converged to about 5%, except beside narrow peaks and in dips. Those at the Fermi level are averaged over about 0.1 eV, so beside a steep edge they take in its tail.", "The rest of the states lies in shells that aren't named, such as most elements' outer s, or in no orbital, as between the atoms. Most metals' empty p shells aren't projected on, so their neighbours' counts and shares take in part of that weight.", "The empty d shell of Sr is projected on for the shares, and not for the counts.", "The d shell of Sr is wide enough to take in part of the neighbours' states, so its weight at the Fermi level can be too high."], "values": {"filled_shells": {"Ru 4d": {"electrons_per_atom": 7.3, "centre_eV": -3.14, "lower_mark_eV": -6.0, "upper_mark_eV": -1.0}, "B 2p": {"electrons_per_atom": 2.5, "centre_eV": -3.94, "lower_mark_eV": -7.6, "upper_mark_eV": -1.3}}, "states_at_the_fermi_level_per_eV_per_atom": 0.26, "mean_states_per_eV_per_atom_in_ranges_from_the_fermi_level": {"−1.5 to 0 eV": 0.4, "−0.3 to 0 eV": 0.23, "0 to 0.3 eV": 0.28, "0 to 1.5 eV": 0.3}, "shares_at_the_fermi_level_percent": {"Ru 4d": 45, "B 2p": 28, "Sr 4d": 18, "the rest": 9}, "states_at_the_fermi_level_per_eV_per_atom_of_its_element": {"Sr 4d": 0.24, "Ru 4d": 0.39, "B 2p": 0.15}}, "structure": {"cell": {"a": 10.722, "b": 4.093, "c": 7.937, "beta": 123.76}, "sites": [["Sr", "4c", 0.1655, 0, 0.7704], ["Ru", "2a", 0, 0.227, 0], ["Ru", "4c", 0.1351, 0.4923, 0.4074], ["B", "2b", 0, 0.4982, 0.5], ["B", "4c", 0.0362, 0.7314, 0.1232], ["B", "4c", 0.146, 0.0108, 0.3152]], "relaxed_in": "r²SCAN", "starting_structure": "a calculated one from the Alexandria database"}, "ground_state": {"method": "r²SCAN", "program": "our DFT code", "energy_above_hull_meV_per_atom": 21, "magnetic_order": "none"}, "notes_on_the_results": {"notes": ["Within 1.5 eV of the Fermi level the density of states, per eV and atom and averaged over about 0.1 eV, is highest (0.74) at the lower end of that range. Within 1.5 eV of the Fermi level it is lowest (0.18) at +0.40 eV."]}, "run_times": {"this_property": ["Our DFT code, r²SCAN single point with density of states, 2 runs (10 atoms, 10×10×10 k-mesh, 18×18×18 k-mesh for the density of states): 2.0 to 2.5 min each on 16 vCPUs (AMD EPYC).", "Of these, the runs added for the analysis of the shells (methods run: r²SCAN) used 33 vCPU-minutes.", "Of these, the runs added for the analysis of the Fermi level (methods run: r²SCAN) used 39 vCPU-minutes.", "A calculation may also rest on runs that weren't added for it."]}}